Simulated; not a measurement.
{"formula": "CuMg6ZnO8", "space_group": "P4/mmm", "property": "dielectric response", "method": {"name": "PBEsol+U (U = 7 eV on Cu) perturbation theory, at 0 K", "program": "dft", "known_error": "In our tests of PBEsol on magnetic insulators, nearly all with a U, the electronic permittivity was typically 17% above the measured one (17 crystals, whose mean errors ran from 5 to 40%), and the static one typically 15% off, mostly too high, and at worst by about 43% (19, many measured at room temperature)."}, "notes": ["HSE06, or a U, can also open a gap in a crystal that is really a metal, and an insulator's response then doesn't apply to it.", "The remaining notes are on the crystal's structure and ground state.", "Without a U, r²SCAN can turn an insulating oxide or halide with moments into a metal.", "r²SCAN can give a metal moments that are too large, or that the real one lacks, and can choose the wrong order."], "caution": "Some of these results are doubtful; see the notes after them.", "values": {"static_permittivity": null, "electronic_permittivity": null, "ionic_permittivity": null, "refractive_index": null, "principal_refractive_indices": null, "birefringence": null, "reflectance_below_the_gap": null, "electronic_polarisability_Å3_per_formula_unit": null, "static_permittivity_tensor": null, "electronic_permittivity_tensor": null, "born_charges_e": null, "infrared_active_frequencies_cm-1": null, "permittivity_that_each_adds": null, "other_optical_frequencies_cm-1": null, "highest_polar_longitudinal_frequency_cm-1": null}, "structure": {"cell": {"a": 4.224, "c": 8.388}, "sites": [["Cu", "1a", 0, 0, 0], ["Mg", "1b", 0, 0, 0.5], ["Mg", "1d", 0.5, 0.5, 0.5], ["Mg", "4i", 0, 0.5, 0.2475], ["Zn", "1c", 0.5, 0.5, 0], ["O", "2e", 0, 0.5, 0.5], ["O", "2f", 0, 0.5, 0], ["O", "2g", 0, 0, 0.2497], ["O", "2h", 0.5, 0.5, 0.2523]], "relaxed_in": "r²SCAN", "starting_structure": "a calculated one from the Alexandria database"}, "ground_state": {"method": "r²SCAN", "program": "dft", "energy_above_hull_meV_per_atom": 36, "magnetic_order": "ferromagnetic", "kind_of_order_is_decided_in_this_method": false}, "notes_on_the_results": {"notes": ["No permittivity is given. In r²SCAN the gap is under 0.3 eV, so the crystal was relaxed again in PBEsol+U, with a U of 7 eV on Cu. These results are for that crystal, and the structure that is given is the one from which it began. The new cell is 0.7% larger. In PBEsol+U the crystal has no gap, so it screens a steady field completely.", "The crystal has no gap in r²SCAN, and a separate run found one of 0.95 eV in HSE06.", "The remaining notes are on the crystal's structure and ground state.", "Another structure of this formula, one from the Materials Project in space group P4/mmm too but with its atoms arranged differently, lies 5 meV per atom below the crystal.", "The magnetic order is undecided, since the lowest states are too close to rank with confidence.", "The Cu ions lie on a symmetry axis and, by a rough count from the net moment, may have their d level partly filled, and no run started from a Jahn–Teller distortion that alternates from ion to ion. So r²SCAN could have missed a gap that needs such a distortion, or an order of the orbitals or charges.", "The ground state's Fermi level lies about 1.1 eV below a gap of about 1.4 eV, with 1 hole between them for every 16 atoms."]}, "run_times": {"this_property": ["PBEsol+U single point, 5 runs (16 atoms, spin-polarised): from 7 s (36 k-points, light settings) to 41 s (576 k-points) on 4 vCPUs (Intel Xeon), summing to 80 s.", "PBEsol+U search for the lowest filling of the orbitals, 2 runs (16 atoms, 18 k-points, spin-polarised, light settings): 8 to 45 s each on 4 vCPUs (Intel Xeon).", "PBEsol+U relaxation (16 atoms, 294 k-points, spin-polarised, 6 steps): 18 s on 16 vCPUs (Intel Xeon).", "PBEsol+U single point with band energies, 2 runs (16 atoms, 576 k-points, spin-polarised): 9 s (bands at 158 k-points) and 9 s (bands at 19 k-points) on 16 vCPUs.", "Together these used 18 vCPU-minutes."]}}